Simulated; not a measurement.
{"formula": "HfCo2Sn2", "space_group": "Pmmn", "property": "Mössbauer parameters", "of": {"nucleus": "119Sn"}, "method": {"name": "r²SCAN", "program": "dft", "known_error": "In our tests its isomer shifts missed 27 measured ones by 0.12 mm/s on average, and its splittings were typically a quarter off, and too large for tin(II)."}, "notes": ["The parameters are for atoms at rest. Velocities are for the γ ray of 23.87 keV. The splitting has the sign of eQVzz, for the excited level's tabulated quadrupole moment Q of −132 mb (Stone, IAEA, INDC(NDS)-0833, 2021). A site's number counts its element's sites in the structure's order.", "The hyperfine field rests on the calculated magnetic order, leaves out its orbital and dipolar parts, and isn't given as a value. At Sb in Pd₂MnSb it was 15% too large (Phys. Rev. C 13, OSTI 7362589).", "The isomer shift is against CaSnO₃ or SnO₂, from the density at the nucleus by a straight line that is fitted to the measured shifts of 27 sites. How well it ranks similar crystals hasn't been tested.", "Spin–orbit coupling is left out, which can move the gradients at and beside Hf and Sn. In our tests it moved some heavy elements' by next to nothing, and Bi's in Bi₂Se₃ by over half.", "The gradients are those of the magnetic state, whose order, uneven filling of the orbitals or slight distortion can give a site a gradient or an asymmetry that the structure's symmetry forbids.", "The remaining notes are on the crystal's structure and ground state.", "r²SCAN puts the magnetic metals Cr, Fe and Co too low in energy beside many of their compounds, so one that has been made can seem unstable, most of all where that element is among its competing phases. r²SCAN puts grey tin, the reference for Sn, about 0.1 eV per atom too far below white tin, the metal (against the real difference in Mehl et al., arXiv:2010.07168). So a metal's formation energy can be about 0.1 eV too high for each Sn atom, as our fit to measured intermetallics also finds, with a wide scatter. That changes its energy above the hull only where elemental Sn is a competing phase.", "r²SCAN can give a metal moments that are too large, or that the real one lacks, and can choose the wrong order."], "caution": "The crystal's structure or ground state is in some doubt; see the notes after the results.", "values": {"sites": {"Sn1": {"isomer_shift_mm_per_s": 1.7, "quadrupole_splitting_mm_per_s": 0.82, "Vzz_1e21_V_per_m2": -9.95, "asymmetry": 0.04, "Vzz_axis": "along c", "contact_hyperfine_field_T": null}, "Sn2": {"isomer_shift_mm_per_s": 1.38, "quadrupole_splitting_mm_per_s": 0.99, "Vzz_1e21_V_per_m2": -11.5, "asymmetry": 0.52, "Vzz_axis": "along a", "contact_hyperfine_field_T": null}}, "mean_isomer_shift_mm_per_s": 1.54}, "structure": {"origin_choice": 2, "cell": {"a": 4.309, "b": 4.365, "c": 9.263}, "sites": [["Hf", "2a", 0.25, 0.25, 0.1699], ["Co", "2b", 0.25, 0.75, 0.3284], ["Co", "2b", 0.25, 0.75, 0.9991], ["Sn", "2a", 0.25, 0.25, 0.4945], ["Sn", "2a", 0.25, 0.25, 0.8298]], "relaxed_in": "r²SCAN", "starting_structure": "a calculated one from the Alexandria database"}, "ground_state": {"method": "r²SCAN", "program": "dft", "energy_above_hull_meV_per_atom": 92, "magnetic_order": "ferromagnetic", "kind_of_order_is_decided_in_this_method": false}, "notes_on_the_results": {"notes": ["At Sn1 the calculation gives a contact hyperfine field of −1.8 T, counted as positive along the crystal's net spin moment.", "At Sn2 the calculation gives a contact hyperfine field of +15.2 T, counted as positive along the crystal's net spin moment.", "By Löwdin's projections, Sn1's valence shell holds 1.38 s and 2.74 p electrons, of which the p orbital along the axis of Vzz holds 1.01 electrons, and the two across it 0.87 each on average; Sn2's valence shell holds 1.30 s and 3.10 p electrons, of which the p orbital along the axis of Vzz holds 1.11 electrons, and the two across it 1.00 each on average. These counts move charge from anions to cations, so they compare only between sites with like neighbours, and to about 0.03 electron. In our tests an imbalance of under 0.2 electron followed the gradient poorly. In a few test crystals an s electron was worth about +3.6 mm/s of shift, and a p electron −0.4.", "The remaining notes are on the crystal's structure and ground state.", "The magnetic order is undecided, since the lowest states are too close to rank with confidence."]}, "run_times": {"this_property": ["r²SCAN single point with electric field gradients, 2 runs (10 atoms, spin-polarised): 1.7 min (1,100 k-points) and 2.9 min (2,310 k-points) on 16 vCPUs (AMD EPYC).", "r²SCAN single point (10 atoms, 504 k-points, spin-polarised): 65 s on 16 vCPUs (AMD EPYC).", "Together these used 91 vCPU-minutes."]}}